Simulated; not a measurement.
{"formula": "Na2Mg2BiAs", "space_group": "P4mm", "property": "effective masses", "method": {"name": "r²SCAN+rVV10 without spin–orbit coupling or phonons, as the bare bands' conductivity masses, averaged over each edge's carriers at 300 K", "program": "The DFT code and BoltzTraP2 26.3.1", "known_error": "In our tests on two lead chalcogenides, of whose gaps spin–orbit coupling takes much, masses without it were about four times the measured ones or more."}, "notes": ["A carrier's mass is the harmonic mean over directions.", "The distance to the next band is the least at one k-point, among the states within 0.1 eV of the edge.", "Coordinates of k are in the reciprocal axes of the conventional cell.", "The remaining notes are on the crystal's structure and ground state.", "The ground state's two gaps alone don't show whether spin–orbit coupling has inverted the bands.", "Without spin–orbit coupling, the gap in r²SCAN+rVV10 of a compound of Pb, Bi or Po can be far wider than the real one, as it is in PbTe and Bi₂Te₃.", "With spin–orbit coupling a gap in r²SCAN+rVV10 is usually too narrow, unless the bands are inverted, so it needn't be nearer the real one than the gap without."], "caution": "Some of these results are doubtful; see the notes after them.", "values": {"electron_mass_mₑ": 0.15, "electron_masses_by_direction_mₑ": {"in the ab plane": 0.13, "along c": 0.19}, "electron_density_of_states_mass_mₑ": 0.14, "effective_density_of_conduction_states_at_300_K_per_cm3": 1.3e+18, "conduction_bottom_at": "Γ", "distance_to_the_next_conduction_band_eV": 0.83, "hole_mass_mₑ": 0.43, "hole_masses_by_direction_mₑ": {"in the ab plane": 0.3, "along c": 3.9}, "hole_density_of_states_mass_mₑ": 3.6, "effective_density_of_valence_states_at_300_K_per_cm3": 1.7e+20, "valence_top_at": "near k = (0.25, 0, 0)", "distance_to_the_next_valence_band_eV": 0.0}, "structure": {"cell": {"a": 4.534, "c": 7.442}, "sites": [["Na", "1a", 0, 0, 0], ["Na", "1b", 0.5, 0.5, 0.2748], ["Mg", "2c", 0.5, 0, 0.6623], ["Bi", "1a", 0, 0, 0.4175], ["As", "1b", 0.5, 0.5, 0.8653]], "relaxed_in": "r²SCAN+rVV10", "starting_structure": "a calculated one from the Open Quantum Materials Database"}, "ground_state": {"method": "r²SCAN+rVV10", "program": "dft", "energy_above_hull_meV_per_atom": 26, "magnetic_order": "none"}, "notes_on_the_results": {"notes": ["Spin–orbit coupling, which is left out, takes much of HSE06's gap, so the real masses may be far from these, and even several times lighter.", "Spin–orbit coupling may invert these bands, which would make these masses false.", "With spin–orbit coupling the valence top is at Γ, so the holes' masses may differ from these."]}, "run_times": {"this_property": ["r²SCAN+rVV10 single point with band energies, 2 runs (6 atoms, 150 k-points): 8 s (bands at 1 k-point) and 13 s (bands at 50 k-points) on 4 vCPUs (Intel Xeon).", "r²SCAN+rVV10 single point with band energies, 5 runs (6 atoms, 150 k-points): from 8 s (bands at 247 k-points) to 15 s (bands at 320 k-points) on 16 vCPUs (Intel Xeon), summing to 56 s.", "BoltzTraP2, band interpolation and Boltzmann transport (6 atoms, 3 bands, 678 irreducible k-points): 35 s on 4 vCPUs (AMD EPYC).", "Together these used 19 vCPU-minutes."]}}